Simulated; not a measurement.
{"formula": "K2BeO2", "space_group": "P2_1/c", "property": "band gap under pressure", "method": {"name": "r²SCAN, from cells of slightly less and more volume with the shape and atoms relaxed, at 0 K", "program": "dft", "known_error": "In our tests of r²SCAN on nine mostly stiff crystals without moments, the gap's dE/d ln V was on average 1.0 eV from the measured one and its dE/dP 7 meV per GPa, though a soft crystal's error per GPa can be many times that."}, "notes": ["The remaining notes are on the crystal's structure and ground state.", "The gap in r²SCAN is typically 20 to 30% too narrow, by our tests."], "caution": "The crystal's structure or ground state is in some doubt; see the notes after the results.", "values": {"gap_slope_with_pressure_meV_per_GPa": 154, "gap_slope_with_log_volume_eV": -5.93, "least_direct_gap_slope_with_log_volume_eV": -6.04, "hydrostatic_bulk_modulus_GPa": 38.4}, "structure": {"cell": {"a": 7.078, "b": 5.706, "c": 10.61, "beta": 132.14}, "sites": [["K", "4e", 0.1607, 0.0624, 0.2573], ["K", "4e", 0.2504, 0.6603, 0.1107], ["Be", "4e", 0.3998, 0.084, 0.0243], ["O", "4e", 0.2499, 0.2029, 0.058], ["O", "4e", 0.3265, 0.6392, 0.4088]], "relaxed_in": "r²SCAN", "starting_structure": "a calculated one from the Materials Project"}, "ground_state": {"method": "r²SCAN", "program": "dft", "energy_above_hull_meV_per_atom": 1, "band_gap_eV": 3.72, "magnetic_order": "none"}, "notes_on_the_results": {"notes": ["With 2% less and more volume (steps of 0.02 in ln V), and the shape and atoms relaxed, the pressure changes by +0.82 and −0.72 GPa, which is a bulk modulus of 38.4 GPa. Each 1% of volume changes a by 0.18%, b by 0.46% and c by 0.05%, and the angles too.", "The r²SCAN gap changes by +121 meV when squeezed and by −117 meV when stretched, so dE/d ln V is −5.93 eV and dE/dP is 154.3 meV per GPa.", "The least direct gap changes by +122 meV when squeezed and by −119 meV when stretched, so its dE/d ln V is −6.04 eV and its dE/dP is 157.0 meV per GPa.", "The remaining notes are on the crystal's structure and ground state.", "Learned potentials relaxed some other structures of this formula and put them higher, and DFT didn't calculate them, so one may still be lower."]}, "run_times": {"this_property": ["r²SCAN relaxation in a fixed cell, 9 runs (20 atoms, 120 k-points): from 12 s (3 steps) to 21 s (5 steps) on 16 vCPUs (AMD EPYC), summing to 2.4 min.", "r²SCAN single point with band energies, 3 runs (20 atoms, 36 k-points, bands at 81 k-points): 10 to 14 s each on 16 vCPUs (AMD EPYC), summing to 35 s.", "Together these used 48 vCPU-minutes."]}}